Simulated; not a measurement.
{"formula": "TbMnInBr6", "space_group": "P-31c", "property": "Bader charges", "method": {"name": "r²SCAN+U+rVV10 (U = 1.7 eV on Mn), with Bader's analysis of the density", "program": "our DFT code", "known_error": "In our tests on ten compounds of lanthanides with 4f in the core, our DFT code's charge on the lanthanide was 0.03 to 0.08 e higher than VASP's, and no other element's differed by more."}, "notes": ["A Bader charge is not an oxidation state: in a salt it's usually smaller, and in an alloy it also counts how the atoms share the space.", "Our own script averages the atoms' charges, and gives any maximum of the density on a bond between two like atoms of a non-metal or metalloid to those atoms.", "The remaining notes are on the crystal's structure and ground state.", "Tb is calculated as trivalent, with its 4f electrons held in the core, so their moment and levels are left out. Its PAW file is pslibrary's, regenerated with an added f projector that was set by agreement with VASP.", "In our tests on five chlorides and bromides, the gap in r²SCAN with a U was up to 1.5 eV too narrow.", "r²SCAN+U+rVV10 can choose the wrong magnetic order, or give one to a crystal that really has none."], "caution": "The crystal's structure or ground state is in some doubt; see the notes after the results.", "values": {"mean_charges_e": {"Tb": 2.03, "Mn": 1.36, "In": 0.78, "Br": -0.7}, "mean_basin_volumes_Å3": {"Tb": 16.5, "Mn": 12.4, "In": 31.2, "Br": 39.4}}, "structure": {"cell": {"a": 7.102, "c": 13.815}, "sites": [["Tb", "2c", "1/3", "2/3", 0.25], ["Mn", "2d", "2/3", "1/3", 0.25], ["In", "2b", 0, 0, 0], ["Br", "12i", 0.0112, 0.3774, 0.6346]], "relaxed_in": "r²SCAN+U+rVV10 (U = 1.7 eV on Mn)", "starting_structure": "a calculated one from the Alexandria database"}, "ground_state": {"method": "r²SCAN+U+rVV10", "program": "our DFT code", "energy_above_hull_meV_per_atom": 34, "magnetic_order_without_4f_moments": "antiferromagnetic", "kind_of_order_is_decided_in_this_method": false}, "notes_on_the_results": {"notes": ["The remaining notes are on the crystal's structure and ground state.", "The magnetic order is undecided, since the lowest states are too close to rank with confidence. The spins lie 7.1 Å or more apart and hardly couple, so they would be paramagnetic at all but the lowest temperatures.", "The gap depends on the order: in r²SCAN+U+rVV10 and on the same k-points, another state, with a net moment of 5.0 μB per formula unit, has a gap that is 0.14 eV narrower."]}, "run_times": {"this_property": ["Our DFT code, r²SCAN+U+rVV10 single point with Bader charges (18 atoms, 75 k-points, spin-polarised): 24 s on 16 vCPUs (AMD EPYC)."]}}